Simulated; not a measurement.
{"material": "amorphous SiO₂/largely crystalline HfO₂ with an oxide layer of 50% Gd and 50% Sm, at 3.6×10¹⁴ cations/cm²", "family": "thinner and thicker dipole layers between amorphous silica and largely crystalline hafnia", "design": {"dopant": "Sm", "codopant": "Gd", "share": 50, "cations": 4}, "added_cations_1e14_per_cm2": {"Gd": 1.81, "Sm": 1.81}, "method": "Learned potentials made this structure. NEP89 quenched the two films, and PET-MAD relaxed them, and then, with every mass set to 25 u, melted the middle of the stack at 5000 K, held it at 3200 K for 4.5 ps, cooled it to 1400 K in 9 ps and then to 100 K, and relaxed it. r²SCAN in VASP at 420 eV (PAW, Γ point, dipole correction) then relaxed it for up to 12 steps, towards 0.12 eV/Å. Atoms tagged 0 stayed where the potentials put them, and those tagged 2 moved as one body. A threshold shift is the vacuum step of a blank, which is the same stack with a layer of HfO₂, less this stack's. The learned potential is poor for open 4f shells, so it melted Y in place of Gd, and only the DFT relaxation tells the two apart. There Gd is trivalent, with its 4f electrons held in the core, so their levels are left out of the gap. The learned potential is poor for open 4f shells, so it melted Y in place of Sm, and only the DFT relaxation tells the two apart. There Sm is trivalent, with its 4f electrons held in the core, so their levels are left out of the gap. Our DFT code has no PAW file of Eu, Gd or Yb with 4f in the core, so VASP calculated these cells. The undoped ones are our DFT code's. The blank's layer has as many cations as this one. What HSE06 adds to the blank is taken from a blank with eight. No cell was tested for whether bonds still join the silica to the hafnia.", "check_against_measurements": "At this dose the method failed its check. With La, Al and Y, mean shifts from the blank were 0.165 V off, where predicting no shift gives 0.166, though the three came out in the measured order. From the stack with no layer, which wasn't the check's zero, they were 0.05 V off. The measured values were interpolated or scaled from other doses, and the other elements and quantities are unchecked at this one. Measured with Gd alone, in other stacks: about −0.35 V from a cap of unknown dose, though +0.11 V without the gate's silicon overlayer (Caraveo-Frescas et al., Applied Physics Letters, 2012). No measured shift was compared for Sm.", "limits": "There is no silicon channel, gate metal or fixed charge, and the layer was put at the interface by hand. The potentials have no explicit long-range electrostatics. PET-MAD's energies favour large dipoles more than r²SCAN's do, so it probably exaggerates differences between layers. The slab's free faces can set its gap. The melt's height is fixed by an assumed volume for each oxide, which the added thickness mostly repeats.", "note": "This is one small glass. Its step scatters from glass to glass by 0.6 to 1.2 V, depending on the layer, so only the mean of many is a prediction. A state's shares are of its weight inside VASP's PAW spheres, and another division would give other shares.", "caution": "Some of these results are doubtful; see the notes after them.", "zero_of_the_shifts": "The blank only adds HfO₂ to HfO₂, which should shift nothing, yet its vacuum step lies 0.21 ± 0.05 V from that of the stack with no layer, for an unknown cause. So the zero of these shifts is unsure by about that much, and those from the blank were mostly more negative than the measured ones.", "threshold_shift_of_all_cells_V": {"mean": -0.301, "standard_error": 0.076, "cells": 128, "mean_from_the_stack_with_no_layer": -0.088}, "r2SCAN": {"vacuum_step_hafnia_less_silica_eV": -1.363, "slab_gap_eV": 4.372, "highest_filled_state_shares": {"O": 0.9, "Si": 0.0, "Hf": 0.07, "Sm": 0.0, "Gd": 0.03}, "lowest_empty_state_shares": {"O": 0.14, "Si": 0.0, "Hf": 0.86, "Sm": 0.0, "Gd": 0.0}, "threshold_shift_V": 1.071, "largest_force_left_eV_per_angstrom": 0.211, "dopants": {"Gd": {"effective_coordination_number": 6.48, "oxygen_bond_angstrom": 2.344, "share_of_its_oxygens_on_Si": 0.08, "share_of_its_oxygens_on_Hf": 1.0}, "Sm": {"effective_coordination_number": 3.96, "oxygen_bond_angstrom": 2.264, "share_of_its_oxygens_on_Si": 0.75, "share_of_its_oxygens_on_Hf": 0.38}}, "Si_O_Si_bridges": 43, "oxygens_on_one_Si": 10, "O_O_bonds": 0}, "structure_from_the_learned_potentials": {"cell_angstrom": [10.5, 10.5, 28.0], "elements": "O O O O Si O O Si O Si O Si O O O O O Si Si O O Si Si Si O Si O O O Si O O O Si Si O O O Si O Si O O Si O Si O O Si O O O O O Si O O O O O O Si O Si Si O O O Si O O Si O O Hf O O O O O Hf O Hf Hf O O O Hf Hf O Hf Hf O O Hf Hf O O O O O O O O O Hf O O Hf Hf O O O O O O O Hf O O O Hf Hf Hf O Hf Hf O O O Hf O O O Hf O O O Hf O Hf O Hf O O O Sm Gd O O O Sm Gd O", "tags": "1110101011001110101010100111111101010000011100000000000110011100111100011122121222121121222221111111221212212122121121211121112222122112211121221111111111", "positions_angstrom": [[2.794, 5.705, 11.711], [8.469, 6.03, 9.754], [8.894, 3.4, 16.655], [5.884, 2.443, 5.734], [1.683, 1.573, 11.368], [0.564, 1.267, 5.649], [7.29, 10.268, 11.745], [8.22, 1.629, 8.534], [7.941, 8.492, 9.832], [4.033, 5.421, 10.656], [4.979, 0.571, 7.499], [3.121, 4.092, 7.916], [7.329, 7.91, 14.951], [0.372, 9.189, 10.007], [1.404, 8.027, 12.159], [8.508, 2.124, 5.494], [9.374, 8.922, 12.222], [9.2, 8.319, 6.111], [1.415, 8.196, 9.235], [8.0, 7.351, 5.505], [5.712, 0.962, 10.091], [5.835, 0.018, 8.752], [7.833, 8.747, 11.421], [1.862, 1.843, 9.011], [3.276, 1.653, 5.865], [4.288, 7.948, 9.227], [8.217, 1.85, 10.142], [3.306, 4.881, 9.306], [0.189, 5.791, 12.366], [1.397, 6.501, 11.543], [10.209, 7.1, 14.778], [1.134, 6.73, 9.931], [7.012, 6.582, 7.782], [9.86, 5.827, 13.779], [3.934, 6.487, 6.403], [2.915, 8.677, 9.651], [9.583, 1.3, 7.73], [5.411, 6.386, 5.709], [4.66, 1.943, 6.683], [0.157, 7.94, 5.462], [6.974, 6.236, 6.181], [1.123, 0.136, 12.039], [2.924, 1.522, 10.233], [9.607, 3.224, 15.18], [1.915, 0.639, 7.919], [9.534, 1.0, 6.127], [1.792, 3.168, 8.048], [2.84, 7.321, 5.544], [8.152, 7.243, 8.742], [7.395, 0.229, 8.346], [2.162, 9.77, 5.658], [4.149, 7.168, 7.845], [7.429, 4.682, 5.862], [3.195, 5.057, 6.628], [1.643, 8.293, 6.041], [6.808, 2.353, 12.181], [4.704, 6.9, 10.358], [9.048, 9.944, 5.86], [7.467, 2.858, 7.776], [8.286, 5.687, 13.449], [5.298, 4.604, 11.123], [6.993, 1.225, 11.052], [4.41, 3.12, 7.773], [1.981, 0.748, 6.274], [6.629, 2.818, 13.726], [0.634, 1.962, 10.131], [5.457, 9.021, 9.074], [2.002, 2.342, 12.701], [7.337, 3.072, 6.168], [9.196, 7.953, 7.714], [1.437, 8.235, 7.638], [0.436, 9.221, 11.64], [0.444, 9.77, 14.521], [0.59, 8.306, 18.778], [2.299, 0.39, 22.11], [0.547, 6.788, 22.535], [5.983, 0.422, 16.942], [2.303, 9.636, 20.526], [7.894, 0.05, 15.085], [5.8, 9.644, 20.523], [9.298, 0.391, 22.108], [5.8, 7.116, 20.724], [9.511, 9.946, 18.438], [5.799, 0.393, 22.107], [7.55, 3.179, 18.941], [0.568, 3.665, 18.795], [5.799, 1.866, 20.717], [7.494, 1.732, 16.333], [7.55, 8.23, 21.006], [7.55, 4.348, 22.48], [5.799, 5.643, 22.111], [0.551, 2.976, 21.008], [4.051, 4.347, 22.483], [0.732, 0.412, 18.263], [9.19, 9.092, 14.65], [2.449, 4.251, 18.197], [5.916, 1.673, 14.605], [4.24, 5.594, 18.104], [2.661, 3.007, 16.671], [7.486, 5.69, 18.73], [0.55, 4.346, 22.48], [9.3, 7.112, 20.714], [0.016, 1.956, 15.213], [7.553, 6.79, 22.534], [7.52, 8.781, 18.838], [7.55, 2.98, 21.006], [2.3, 7.109, 20.72], [8.43, 0.869, 17.805], [4.048, 8.228, 21.01], [9.153, 4.39, 18.449], [7.55, 9.598, 22.482], [0.548, 9.595, 22.477], [5.909, 2.996, 16.863], [2.3, 1.859, 20.719], [3.651, 0.484, 15.469], [3.998, 8.372, 18.873], [4.047, 6.789, 22.538], [5.936, 4.434, 18.328], [9.301, 1.862, 20.719], [9.44, 8.757, 16.722], [4.121, 3.15, 18.854], [6.282, 6.177, 14.55], [4.049, 2.979, 21.008], [3.878, 7.133, 16.872], [6.989, 7.581, 12.114], [2.251, 9.713, 18.431], [2.299, 5.639, 22.112], [5.799, 4.394, 20.525], [4.049, 1.539, 22.534], [4.051, 9.597, 22.484], [4.221, 1.811, 16.892], [7.548, 1.54, 22.532], [9.297, 9.639, 20.524], [3.886, 0.434, 18.373], [5.602, 9.649, 18.464], [9.3, 4.389, 20.522], [0.549, 1.537, 22.538], [2.006, 5.94, 17.029], [0.565, 7.323, 16.784], [5.57, 8.382, 16.907], [9.299, 5.642, 22.106], [8.156, 2.82, 14.429], [0.55, 8.225, 21.006], [2.302, 4.388, 20.527], [10.333, 4.534, 14.634], [9.693, 6.083, 17.455], [7.246, 5.459, 11.392], [5.754, 9.82, 15.059], [2.334, 8.514, 16.759], [4.491, 6.996, 14.954], [6.443, 5.618, 16.381], [1.715, 1.002, 14.424], [7.701, 7.246, 17.238], [6.06, 4.317, 13.75]]}, "structure_after_r2SCAN": {"cell_angstrom": [10.5, 10.5, 28.0], "elements": "O O O O Si O O Si O Si O Si O O O O O Si Si O O Si Si Si O Si O O O Si O O O Si Si O O O Si O Si O O Si O Si O O Si O O O O O Si O O O O O O Si O Si Si O O O Si O O Si O O Hf O O O O O Hf O Hf Hf O O O Hf Hf O Hf Hf O O Hf Hf O O O O O O O O O Hf O O Hf Hf O O O O O O O Hf O O O Hf Hf Hf O Hf Hf O O O Hf O O O Hf O O O Hf O Hf O Hf O O O Sm Gd O O O Sm Gd O", "tags": "1110101011001110101010100111111101010000011100000000000110011100111100011122121222121121222221111111221212212122121121211121112222122112211121221111111111", "positions_angstrom": [[2.916, 5.645, 11.712], [8.59, 6.0, 9.669], [9.12, 3.34, 16.454], [5.884, 2.443, 5.734], [1.771, 1.535, 11.38], [0.564, 1.267, 5.649], [7.344, 10.152, 11.771], [8.22, 1.629, 8.534], [7.95, 8.434, 9.878], [4.139, 5.407, 10.63], [4.979, 0.571, 7.499], [3.121, 4.092, 7.916], [7.78, 7.645, 14.893], [0.406, 9.126, 10.006], [1.514, 7.953, 12.109], [8.508, 2.124, 5.494], [9.482, 8.827, 12.224], [9.2, 8.319, 6.111], [1.483, 8.193, 9.222], [8.0, 7.351, 5.505], [5.726, 0.882, 10.139], [5.835, 0.018, 8.752], [7.908, 8.618, 11.479], [1.862, 1.843, 9.011], [3.276, 1.653, 5.865], [4.328, 7.954, 9.216], [8.22, 1.817, 10.15], [3.372, 4.861, 9.304], [0.292, 5.688, 12.185], [1.535, 6.442, 11.464], [10.568, 6.843, 14.682], [1.293, 6.691, 9.859], [7.012, 6.582, 7.782], [10.126, 5.627, 13.672], [3.934, 6.487, 6.403], [2.971, 8.729, 9.62], [9.583, 1.3, 7.73], [5.411, 6.386, 5.709], [4.66, 1.943, 6.683], [0.157, 7.94, 5.462], [6.974, 6.236, 6.181], [1.224, 0.08, 11.986], [2.967, 1.517, 10.193], [9.784, 3.059, 14.986], [1.915, 0.639, 7.919], [9.534, 1.0, 6.127], [1.792, 3.168, 8.048], [2.84, 7.321, 5.544], [8.152, 7.243, 8.742], [7.395, 0.229, 8.346], [2.162, 9.77, 5.658], [4.149, 7.168, 7.845], [7.429, 4.682, 5.862], [3.195, 5.057, 6.628], [1.643, 8.293, 6.041], [6.826, 2.267, 12.164], [4.731, 6.914, 10.352], [9.048, 9.944, 5.86], [7.467, 2.858, 7.776], [8.533, 5.471, 13.448], [5.423, 4.592, 11.058], [7.033, 1.11, 11.072], [4.41, 3.12, 7.773], [1.981, 0.748, 6.274], [6.749, 2.689, 13.733], [0.679, 1.973, 10.182], [5.513, 8.998, 9.015], [2.169, 2.258, 12.725], [7.337, 3.072, 6.168], [9.196, 7.953, 7.714], [1.437, 8.235, 7.638], [0.541, 9.162, 11.635], [0.766, 9.579, 14.409], [1.056, 8.016, 18.628], [2.748, 0.077, 21.934], [0.995, 6.476, 22.359], [6.427, 0.214, 16.849], [2.751, 9.324, 20.35], [8.192, -0.184, 14.924], [6.249, 9.331, 20.347], [9.747, 0.078, 21.932], [6.248, 6.804, 20.548], [9.986, 9.67, 18.278], [6.248, 0.081, 21.931], [7.983, 2.883, 18.792], [0.999, 3.351, 18.615], [6.248, 1.554, 20.541], [7.93, 1.44, 16.202], [7.999, 7.918, 20.83], [7.999, 4.036, 22.304], [6.248, 5.33, 21.936], [1.0, 2.663, 20.832], [4.499, 4.035, 22.307], [1.217, 0.072, 17.981], [9.526, 8.878, 14.588], [2.866, 3.945, 18.003], [6.087, 1.509, 14.604], [4.58, 5.285, 18.094], [3.072, 2.68, 16.468], [7.903, 5.358, 18.508], [0.998, 4.033, 22.304], [9.749, 6.799, 20.538], [0.029, 1.692, 15.162], [8.001, 6.478, 22.358], [7.974, 8.513, 18.688], [7.999, 2.668, 20.83], [2.748, 6.796, 20.544], [8.918, 0.602, 17.642], [4.497, 7.916, 20.834], [9.583, 4.098, 18.291], [7.998, 9.286, 22.306], [0.997, 9.283, 22.301], [6.362, 2.783, 16.734], [2.748, 1.546, 20.543], [4.021, 0.149, 15.453], [4.468, 8.062, 18.718], [4.496, 6.476, 22.362], [6.319, 4.164, 18.19], [9.749, 1.55, 20.543], [9.893, 8.491, 16.604], [4.534, 2.82, 18.662], [6.572, 6.114, 14.379], [4.498, 2.667, 20.832], [4.431, 6.809, 16.759], [7.149, 7.387, 12.184], [2.735, 9.386, 18.251], [2.748, 5.327, 21.936], [6.248, 4.082, 20.349], [4.498, 1.226, 22.358], [4.5, 9.285, 22.308], [4.696, 1.548, 16.752], [7.997, 1.228, 22.356], [9.746, 9.327, 20.348], [4.334, 0.132, 18.235], [6.048, 9.416, 18.328], [9.749, 4.076, 20.346], [0.998, 1.225, 22.362], [2.473, 5.613, 16.804], [1.044, 7.025, 16.652], [5.994, 8.192, 16.796], [9.748, 5.329, 21.93], [8.341, 2.654, 14.251], [0.999, 7.913, 20.83], [2.75, 4.075, 20.351], [10.644, 4.25, 14.366], [10.185, 5.81, 17.37], [7.533, 5.091, 11.316], [5.974, 9.522, 14.915], [2.824, 8.157, 16.633], [4.914, 7.154, 14.726], [6.398, 5.608, 16.292], [2.001, 0.912, 14.538], [8.134, 6.977, 17.096], [6.235, 4.21, 13.752]]}, "notes_on_the_results": {"known_limit": "Where our DFT code holds a lanthanide's 4f shell in the core, it uses pslibrary's PAW files with an added f projector. That projector was set by agreement with VASP, so a repeat in VASP isn't wholly independent. "}, "run_times": ["melt and quench of 2 cells with the learned potential PET-MAD, 64 runs (154 atoms): 2,703 to 4,880 s each on 4 vCPUs (AMD EPYC).", "r²SCAN relaxation in VASP, 128 runs (154 atoms): 825 to 3,685 s each on 16 vCPUs (AMD EPYC, Intel Xeon).", "HSE06 single point in VASP, 4 runs (154 atoms): 1,452 to 1,565 s each on 16 vCPUs (AMD EPYC)."]}